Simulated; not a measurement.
{"material": "BaHf₀.₅Sn₀.₅O₃/LaScO₃ on BaHf₀.₅Sn₀.₅O₃(001)", "family": "junctions of perovskite oxides", "design": {"substrate": "BaHf0.5Sn0.5O3", "face": "001", "first": "BaHf0.5Sn0.5O3", "second": "LaScO3"}, "junction": "BaHf₀.₅Sn₀.₅O₃/LaScO₃ on BaHf₀.₅Sn₀.₅O₃(001)", "structure": "perovskite", "substrate": "BaHf₀.₅Sn₀.₅O₃", "face": "(001)", "method": {"program": "dft", "version": "0.2.0 for most permittivities and relaxations of superlattices", "settings": "PAW at 520 eV. Each layer is relaxed in r²SCAN as a strained bulk crystal. Its band edges are those of a dielectric-dependent hybrid, which is PBE0 with its share of exact exchange set once to the inverse of the layer's electronic permittivity in r²SCAN. r²SCAN adds the shifts from a finer k-mesh and from spin–orbit coupling. The potentials at the atoms of an r²SCAN superlattice line up the two layers, whose middles are held while the interfaces relax, and the barriers are the mean of its two interfaces'."}, "check_against_measurements": {"summary": "The barrier for holes was compared with five measured junctions (Schafranek et al., 2011; Treske et al., 2015; Baniecki et al., 2017; Kim et al., 2019; Hoffmann et al., 2026), which are too few for a verdict. Two of the five are photoemission values that their authors think 0.3 and 0.4 eV too small, and two more junctions were left out since laboratories disagree. Its mean error was 0.58 eV in a value, more than the measured values' mean size of 0.34 eV, and 0.43 eV in a change between two junctions, which beats predicting no change (0.73 eV) only through one of the five. Two barriers calculated as 1.1 eV were measured as 0.16 and 0.30 eV, and one calculated as −0.54 eV as 0.15 eV. HSE06, which hadn't been chosen beforehand, did better on the same five, with 0.37 eV in a value and 0.16 eV in a change. The barrier for electrons did worse than predicting no change, with a mean error of 1.2 eV on six junctions, whose values were derived from valence offsets and gaps, or from tunnelling fits that their authors call underestimates (Kim et al., 2017 and 2019; Cho et al., 2021). Alloys and the gaps are unchecked.", "properties": {"barrier for holes": {"bar": "missed, with too few cases, an error in a change of 0.43 eV, against a bar of 0.35 and 0.73 for predicting no change, and an error in a value of 0.58 eV, against a bar of 0.17", "least_change_taken_as_resolved": "0.75 eV"}}, "failed": {"barrier for electrons": "an error in a change of 0.83 eV, against a bar of 0.13 and 0.27 for predicting no change"}}, "warnings": "An alloy is one small ordered cell, the interfaces are undoped, and the atoms don't vibrate. Whether a layer could be grown, or would relax its strain, separate or take another structure, is untested. Each bulk layer keeps a centre of inversion, so a ferroelectric is calculated unpolarised. The superlattice's free planes can polarise. In five junctions with a titanate, barring their moves in the plane changed the r²SCAN line-up by up to 0.05 eV. Relaxed in the DFT code's r²SCAN, eleven alloys' lattice constants lay from 0.1% below to 0.8% above the interpolated ones, so an alloy's strains can be out by that much. Two B cations in equal amounts are in rock-salt order, whose gap may be far from a random alloy's. The layers share an AO plane at one interface and a BO₂ plane at the other, and the barriers are the mean of the two. Those planes leave no charge even where the cations' valences differ, so any electron gas is left out.", "definitions": "The barrier for electrons is the second layer's conduction edge less the first's, and that for holes is the first's valence edge less the second's. Of the four methods, the last is the result, and the only one that the check against measurements speaks of. The substrate only sets the lattice in the plane. Strain is positive under tension, against a lattice that in an alloy is interpolated linearly between calculated ones.", "barriers_from_the_first_layer_into_the_second_eV": {"r²SCAN": {"electrons": -0.309, "holes": -0.263}, "HSE06": {"electrons": 0.129, "holes": -0.352}, "dielectric-dependent hybrid": {"electrons": 0.032, "holes": -0.478}, "that hybrid with spin–orbit coupling": {"electrons": 0.034, "holes": -0.485}}, "calculated_alignment": "between straddling and staggered, as one barrier is under 0.1 eV", "layers": [{"material": "BaHf₀.₅Sn₀.₅O₃", "is_an_ordered_model_of_an_alloy": true, "strains_along_the_cell_vectors_in_the_plane_percent": [0.0, 0.0], "principal_strains_in_the_plane_percent": [0.0, 0.0], "strain_along_the_growth_percent": -0.09, "mean_bonds_A": {"Hf–O": 2.081, "Sn–O": 2.072}, "mean_B_O_B_angles_degrees": {"in the plane": 179.8, "across the plane": 179.8}, "electronic_permittivity_r2scan": 4.21, "share_of_exact_exchange": 0.238, "orbitals_of_the_edges_r2scan": {"valence": {"O 2p": 1.0}, "conduction": {"O 2s": 0.255, "O 2p": 0.144, "Hf 5s": 0.005, "Hf 6s": 0.109, "Sn 5s": 0.32, "Ba 5s": 0.02, "Ba 6s": 0.147}}, "gap_eV": {"r²SCAN": 4.837, "HSE06": 5.816, "dielectric-dependent hybrid": 6.438, "that hybrid with spin–orbit coupling": 6.44}, "structure_before_relaxing_A": {"symbols": ["O", "O", "O", "O", "O", "O", "O", "O", "O", "O", "O", "O", "Hf", "Sn", "Sn", "Hf", "Ba", "Ba", "Ba", "Ba"], "cell": [[5.875, 0.0, 0.0], [0.0, 5.875, 0.0], [0.0, 0.0, 8.308]], "positions": [[1.321875, 1.615625, -0.207713], [4.259375, 1.321875, 0.207713], [1.615625, 4.553125, -0.207713], [4.553125, 4.259375, 0.207713], [0.293732, 0.0, 2.077], [2.643768, 2.9375, 2.077], [1.321875, 1.615625, 4.361713], [4.259375, 1.321875, 3.946287], [1.615625, 4.553125, 4.361713], [4.553125, 4.259375, 3.946287], [-0.293732, 0.0, 6.231], [3.231232, 2.9375, 6.231], [0.0, 0.0, 0.0], [2.9375, 2.9375, 0.0], [0.0, 0.0, 4.154], [2.9375, 2.9375, 4.154], [2.9375, 0.0, 2.077], [0.0, 2.9375, 2.077], [2.9375, 0.0, 6.231], [0.0, 2.9375, 6.231]]}, "structure_after_relaxing_A": {"symbols": ["O", "O", "O", "O", "O", "O", "O", "O", "O", "O", "O", "O", "Hf", "Sn", "Sn", "Hf", "Ba", "Ba", "Ba", "Ba"], "cell": [[5.875, 0.0, 0.0], [0.0, 5.875, 0.0], [0.000348, 0.0, 8.300506]], "positions": [[1.472861, 1.471015, 8.297881], [4.403909, 1.47249, 0.002609], [1.471438, 4.40251, 8.297897], [4.402486, 4.403985, 0.002626], [0.003524, -3e-06, 2.079483], [2.93415, 2.937497, 2.07077], [1.466583, 1.46501, 4.152863], [4.410188, 1.466485, 4.147627], [1.46516, 4.408515, 4.152879], [4.408765, 4.40999, 4.147644], [5.871824, 3e-06, 6.221024], [2.941198, 2.937503, 6.229736], [0.0, 0.0, 0.0], [2.9375, 2.9375, 0.0], [0.000174, 0.0, 4.150253], [2.937674, 2.9375, 4.150253], [2.937422, -0.000229, 2.075018], [0.000252, 2.937271, 2.075235], [2.937926, 0.000229, 6.225488], [9.6e-05, 2.937729, 6.225271]]}}, {"material": "LaScO₃", "is_an_ordered_model_of_an_alloy": false, "strains_along_the_cell_vectors_in_the_plane_percent": [2.48, 2.48], "principal_strains_in_the_plane_percent": [2.48, 2.48], "strain_along_the_growth_percent": -1.96, "mean_bonds_A": {"Sc–O": 2.13}, "mean_B_O_B_angles_degrees": {"in the plane": 149.8, "across the plane": 144.6}, "electronic_permittivity_r2scan": 4.63, "share_of_exact_exchange": 0.216, "orbitals_of_the_edges_r2scan": {"valence": {"O 2p": 0.976, "La 5p": 0.006, "La 5d": 0.009}, "conduction": {"O 2p": 0.02, "Sc 3d": 0.63, "La 5d": 0.094, "La 4f": 0.256}}, "gap_eV": {"r²SCAN": 4.265, "HSE06": 5.594, "dielectric-dependent hybrid": 5.992, "that hybrid with spin–orbit coupling": 5.989}, "structure_before_relaxing_A": {"symbols": ["O", "O", "O", "O", "O", "O", "O", "O", "O", "O", "O", "O", "Sc", "Sc", "Sc", "Sc", "La", "La", "La", "La"], "cell": [[5.875, 0.0, 0.0], [0.0, 5.875, 0.0], [0.0, 0.0, 7.988856]], "positions": [[1.321875, 1.615625, -0.199738], [4.259375, 1.321875, 0.199738], [1.615625, 4.553125, -0.199738], [4.553125, 4.259375, 0.199738], [0.293725, 0.0, 1.997214], [2.643775, 2.9375, 1.997214], [1.321875, 1.615625, 4.194167], [4.259375, 1.321875, 3.79469], [1.615625, 4.553125, 4.194167], [4.553125, 4.259375, 3.79469], [-0.293725, 0.0, 5.991642], [3.231225, 2.9375, 5.991642], [0.0, 0.0, 0.0], [2.9375, 2.9375, 0.0], [0.0, 0.0, 3.994428], [2.9375, 2.9375, 3.994428], [2.9375, 0.0, 1.997214], [0.0, 2.9375, 1.997214], [2.9375, 0.0, 5.991642], [0.0, 2.9375, 5.991642]]}, "structure_after_relaxing_A": {"symbols": ["O", "O", "O", "O", "O", "O", "O", "O", "O", "O", "O", "O", "Sc", "Sc", "Sc", "Sc", "La", "La", "La", "La"], "cell": [[5.875, 0.0, 0.0], [0.0, 5.875, 0.0], [0.0, 0.0, 7.948133]], "positions": [[1.206491, 1.744578, 7.536072], [4.143991, 1.192922, 0.412062], [1.731009, 4.682078, 7.536072], [4.668509, 4.130422, 0.412062], [0.597968, 0.210996, 1.987033], [2.339532, 3.148496, 1.987033], [1.206491, 1.744578, 4.386128], [4.143991, 1.192922, 3.562005], [1.731009, 4.682078, 4.386128], [4.668509, 4.130422, 3.562005], [5.277032, -0.210996, 5.9611], [3.535468, 2.726504, 5.9611], [0.0, -0.0, 0.0], [2.9375, 2.9375, 0.0], [-0.0, -0.0, 3.974067], [2.9375, 2.9375, 3.974067], [2.98007, -0.253274, 1.987033], [-0.04257, 2.684226, 1.987033], [2.89493, 0.253274, 5.9611], [0.04257, 3.190774, 5.9611]]}}], "superlattice": {"thicknesses_A": {"BaHf₀.₅Sn₀.₅O₃": 22.8, "LaScO₃": 25.8}, "atoms_held": [1, 3, 6, 8, 11, 14, 17, 20, 23, 26, 29, 31, 34, 36, 39, 42, 45, 48, 51, 53, 56, 59, 63, 66, 70, 73, 76, 79, 82, 85, 89, 92, 95, 98, 102, 105, 108, 111, 115, 118], "structure_before_relaxing_A": {"symbols": ["O", "O", "O", "O", "O", "O", "O", "O", "O", "O", "O", "O", "O", "O", "O", "O", "O", "O", "O", "O", "O", "O", "O", "O", "O", "O", "O", "O", "O", "O", "O", "O", "O", "Hf", "Hf", "Hf", "Sn", "Sn", "Sn", "Sn", "Sn", "Hf", "Hf", "Hf", "Ba", "Ba", "Ba", "Ba", "Ba", "Ba", "Ba", "Ba", "Ba", "Ba", "Ba", "O", "O", "O", "O", "O", "O", "O", "O", "O", "O", "O", "O", "O", "O", "O", "O", "O", "O", "O", "O", "O", "O", "O", "O", "O", "O", "O", "O", "O", "O", "O", "O", "O", "O", "O", "O", "O", "O", "O", "Sc", "Sc", "Sc", "Sc", "Sc", "Sc", "Sc", "Sc", "Sc", "Sc", "Sc", "Sc", "Sc", "La", "La", "La", "La", "La", "La", "La", "La", "La", "La", "La", "La", "La"], "cell": [[5.875, 0.0, 0.0], [0.0, 5.875, 0.0], [0.000957, 0.0, 48.657824]], "positions": [[1.47347, 1.471015, 48.655199], [1.472861, 1.471015, 8.297881], [1.473209, 1.471015, 16.598387], [4.404257, 1.47249, 8.303115], [4.404605, 1.47249, 16.603621], [1.472047, 4.40251, 48.655215], [1.471438, 4.40251, 8.297897], [1.471786, 4.40251, 16.598403], [4.402834, 4.403985, 8.303132], [4.403182, 4.403985, 16.603638], [0.003524, 5.874997, 2.079483], [0.003872, 5.874997, 10.379989], [0.00422, 5.874997, 18.680495], [2.93415, 2.937497, 2.07077], [2.934498, 2.937497, 10.371276], [2.934846, 2.937497, 18.671782], [1.466583, 1.46501, 4.152863], [1.466931, 1.46501, 12.453369], [1.467279, 1.46501, 20.753875], [4.410188, 1.466485, 4.147627], [4.410536, 1.466485, 12.448133], [4.410884, 1.466485, 20.748639], [1.46516, 4.408515, 4.152879], [1.465508, 4.408515, 12.453385], [1.465856, 4.408515, 20.753891], [4.408765, 4.40999, 4.147644], [4.409113, 4.40999, 12.44815], [4.409461, 4.40999, 20.748656], [5.871824, 3e-06, 6.221024], [5.872172, 3e-06, 14.52153], [2.941198, 2.937503, 6.229736], [2.941546, 2.937503, 14.530242], [2.941894, 2.937503, 22.830748], [0.0, 0.0, -0.0], [0.000348, 0.0, 8.300506], [0.000696, 0.0, 16.601012], [2.937848, 2.9375, 8.300506], [2.938196, 2.9375, 16.601012], [0.000174, 0.0, 4.150253], [0.000522, 0.0, 12.450759], [0.00087, 0.0, 20.751265], [2.937674, 2.9375, 4.150253], [2.938022, 2.9375, 12.450759], [2.93837, 2.9375, 20.751265], [2.937422, 5.874771, 2.075018], [2.93777, 5.874771, 10.375524], [2.938118, 5.874771, 18.67603], [0.000252, 2.937271, 2.075235], [0.0006, 2.937271, 10.375741], [0.000948, 2.937271, 18.676247], [2.937926, 0.000229, 6.225488], [2.938274, 0.000229, 14.525994], [5.875096, 2.937729, 6.225271], [0.000444, 2.937729, 14.525777], [0.000792, 2.937729, 22.826283], [1.207448, 1.744578, 24.401364], [1.207448, 1.744578, 32.349497], [1.207448, 1.744578, 40.29763], [4.144948, 1.192922, 25.225487], [4.144948, 1.192922, 33.17362], [4.144948, 1.192922, 41.121753], [4.143991, 1.192922, 0.412062], [1.731966, 4.682078, 24.401364], [1.731966, 4.682078, 32.349497], [1.731966, 4.682078, 40.29763], [4.669466, 4.130422, 25.225487], [4.669466, 4.130422, 33.17362], [4.669466, 4.130422, 41.121753], [4.668509, 4.130422, 0.412062], [0.598925, 0.210996, 26.800458], [0.598925, 0.210996, 34.748591], [0.598925, 0.210996, 42.696724], [2.340489, 3.148496, 26.800458], [2.340489, 3.148496, 34.748591], [2.340489, 3.148496, 42.696724], [1.207448, 1.744578, 29.199553], [1.207448, 1.744578, 37.147686], [1.207448, 1.744578, 45.095819], [4.144948, 1.192922, 28.37543], [4.144948, 1.192922, 36.323563], [4.144948, 1.192922, 44.271696], [1.731966, 4.682078, 29.199553], [1.731966, 4.682078, 37.147686], [1.731966, 4.682078, 45.095819], [4.669466, 4.130422, 28.37543], [4.669466, 4.130422, 36.323563], [4.669466, 4.130422, 44.271696], [5.277989, 5.664004, 22.826392], [5.277989, 5.664004, 30.774525], [5.277989, 5.664004, 38.722658], [5.277989, 5.664004, 46.670791], [3.536425, 2.726504, 30.774525], [3.536425, 2.726504, 38.722658], [3.536425, 2.726504, 46.670791], [0.000957, 0.0, 24.813425], [0.000957, 0.0, 32.761558], [0.000957, 0.0, 40.709691], [2.938457, 2.9375, 24.813425], [2.938457, 2.9375, 32.761558], [2.938457, 2.9375, 40.709691], [2.9375, 2.9375, -0.0], [0.000957, 0.0, 28.787492], [0.000957, 0.0, 36.735625], [0.000957, 0.0, 44.683758], [2.938457, 2.9375, 28.787492], [2.938457, 2.9375, 36.735625], [2.938457, 2.9375, 44.683758], [2.981027, 5.621726, 26.800458], [2.981027, 5.621726, 34.748591], [2.981027, 5.621726, 42.696724], [5.833387, 2.684226, 26.800458], [5.833387, 2.684226, 34.748591], [5.833387, 2.684226, 42.696724], [2.895887, 0.253274, 22.826392], [2.895887, 0.253274, 30.774525], [2.895887, 0.253274, 38.722658], [2.895887, 0.253274, 46.670791], [0.043527, 3.190774, 30.774525], [0.043527, 3.190774, 38.722658], [0.043527, 3.190774, 46.670791]]}, "structure_after_relaxing_A": {"symbols": ["O", "O", "O", "O", "O", "O", "O", "O", "O", "O", "O", "O", "O", "O", "O", "O", "O", "O", "O", "O", "O", "O", "O", "O", "O", "O", "O", "O", "O", "O", "O", "O", "O", "Hf", "Hf", "Hf", "Sn", "Sn", "Sn", "Sn", "Sn", "Hf", "Hf", "Hf", "Ba", "Ba", "Ba", "Ba", "Ba", "Ba", "Ba", "Ba", "Ba", "Ba", "Ba", "O", "O", "O", "O", "O", "O", "O", "O", "O", "O", "O", "O", "O", "O", "O", "O", "O", "O", "O", "O", "O", "O", "O", "O", "O", "O", "O", "O", "O", "O", "O", "O", "O", "O", "O", "O", "O", "O", "O", "Sc", "Sc", "Sc", "Sc", "Sc", "Sc", "Sc", "Sc", "Sc", "Sc", "Sc", "Sc", "Sc", "La", "La", "La", "La", "La", "La", "La", "La", "La", "La", "La", "La", "La"], "cell": [[5.875, 0.0, 0.0], [0.0, 5.875, 0.0], [0.000957, 0.0, 48.657824]], "positions": [[1.275037, 1.63608, 48.281926], [1.472861, 1.471015, 8.297881], [1.467667, 1.471099, 16.560712], [4.404257, 1.47249, 8.303115], [4.403969, 1.47833, 16.648053], [1.627757, 4.617033, 48.282914], [1.471438, 4.40251, 8.297897], [1.462604, 4.402578, 16.548063], [4.402834, 4.403985, 8.303132], [4.398189, 4.406463, 16.64149], [0.168807, 5.885317, 2.072559], [0.003872, 5.874997, 10.379989], [0.128157, 5.859871, 18.688614], [2.778386, 2.958644, 2.085585], [2.934498, 2.937497, 10.371276], [2.799903, 2.950683, 18.66383], [1.494344, 1.433608, 4.220864], [1.466931, 1.46501, 12.453369], [1.499488, 1.434246, 20.931474], [4.4336, 1.475369, 4.090358], [4.410536, 1.466485, 12.448133], [4.400712, 1.46663, 20.560541], [1.442541, 4.383321, 4.226006], [1.465508, 4.408515, 12.453385], [1.516276, 4.472155, 20.959171], [4.40088, 4.424449, 4.093546], [4.409113, 4.40999, 12.44815], [4.410753, 4.411821, 20.617552], [5.833932, 0.001951, 6.224494], [5.872172, 3e-06, 14.52153], [2.975767, 2.937096, 6.237164], [2.941546, 2.937503, 14.530242], [3.217191, 2.736043, 22.762448], [-0.044303, 0.032926, 0.006084], [0.000348, 0.0, 8.300506], [0.011741, -0.000522, 16.600124], [2.937848, 2.9375, 8.300506], [2.924504, 2.940906, 16.599159], [0.014156, -0.004892, 4.158113], [0.000522, 0.0, 12.450759], [-0.017072, 0.015238, 20.75914], [2.923576, 2.932481, 4.140403], [2.938022, 2.9375, 12.450759], [2.965479, 2.971473, 20.748841], [2.948608, 5.855176, 2.114927], [2.93777, 5.874771, 10.375524], [2.937329, 5.889454, 18.672422], [-0.002571, 2.923006, 2.113261], [0.0006, 2.937271, 10.375741], [-0.010474, 2.939723, 18.652742], [2.942687, -0.003149, 6.23197], [2.938274, 0.000229, 14.525994], [5.872255, 2.934426, 6.231581], [0.000444, 2.937729, 14.525777], [0.021484, 3.004362, 22.821283], [1.354127, 1.627437, 24.571871], [1.207448, 1.744578, 32.349497], [1.211574, 1.745686, 40.291949], [4.217293, 1.214704, 25.135336], [4.144948, 1.192922, 33.17362], [4.152425, 1.205265, 41.124295], [4.203081, 1.242658, 0.145035], [1.850918, 4.735068, 24.437382], [1.731966, 4.682078, 32.349497], [1.727749, 4.682898, 40.290733], [4.684755, 4.153853, 25.210615], [4.669466, 4.130422, 33.17362], [4.663444, 4.143253, 41.1276], [4.649295, 4.195889, 0.136645], [0.59111, 0.162331, 26.818653], [0.598925, 0.210996, 34.748591], [0.60567, 0.220259, 42.684278], [2.355218, 3.181363, 26.809687], [2.340489, 3.148496, 34.748591], [2.336268, 3.158392, 42.686491], [1.211205, 1.748031, 29.184529], [1.207448, 1.744578, 37.147686], [1.192273, 1.763417, 45.082524], [4.156437, 1.201038, 28.347205], [4.144948, 1.192922, 36.323563], [4.137453, 1.186839, 44.278826], [1.736343, 4.679387, 29.22035], [1.731966, 4.682078, 37.147686], [1.756818, 4.712812, 45.075257], [4.686761, 4.119673, 28.385157], [4.669466, 4.130422, 36.323563], [4.693544, 4.122143, 44.293176], [5.436211, 5.891129, 22.770913], [5.274596, 5.667913, 30.777357], [5.277989, 5.664004, 38.722658], [5.34691, 5.718493, 46.643918], [3.540711, 2.721688, 30.775102], [3.536425, 2.726504, 38.722658], [3.480478, 2.750507, 46.63628], [0.080037, -0.03312, 24.826607], [0.000957, 0.0, 32.761558], [0.002456, 0.006569, 40.701687], [2.939606, 2.932781, 24.838919], [2.938457, 2.9375, 32.761558], [2.937235, 2.944321, 40.704778], [2.984151, 2.983964, 0.003873], [0.006168, -0.009698, 28.789965], [0.000957, 0.0, 36.735625], [0.022761, 0.002561, 44.656796], [2.951334, 2.950118, 28.789402], [2.938457, 2.9375, 36.735625], [2.922633, 2.948521, 44.673399], [2.997665, 5.643826, 26.758681], [2.981027, 5.621726, 34.748591], [2.985905, 5.630006, 42.694141], [5.854168, 2.671268, 26.805811], [5.833387, 2.684226, 34.748591], [5.830757, 2.690436, 42.692573], [2.962474, 0.233595, 22.88045], [2.895929, 0.254562, 30.773591], [2.895887, 0.253274, 38.722658], [2.910187, 0.269253, 46.673271], [0.049278, 3.191161, 30.769422], [0.043527, 3.190774, 38.722658], [0.000124, 3.16895, 46.670602]]}}, "run_times": ["r²SCAN relaxation of a strained layer in the DFT code, 4 runs (20 atoms): 33 to 59 s each on 16 vCPUs (AMD EPYC, Intel Xeon).", "r²SCAN bands and permittivity of a strained layer in the DFT code, 2 runs (20 atoms): 107 to 147 s each on 16 vCPUs (Intel Xeon).", "r²SCAN, HSE06, dielectric-dependent hybrid and spin–orbit levels of a strained layer in the DFT code, 2 runs (20 atoms): 179 to 601 s each on 16 vCPUs (AMD EPYC, Intel Xeon).", "r²SCAN relaxation of the superlattice (120 atoms): 309 s on 16 vCPUs (Intel Xeon)."]}